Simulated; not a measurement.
{"formula": "GeSb2Te4", "space_group": "R3m", "property": "Seebeck coefficient against doping and temperature", "of": {"carriers": "electrons"}, "method": {"name": "Boltzmann equation at a constant relaxation time, on r²SCAN's bands with spin–orbit coupling and without rVV10", "program": "The DFT code and BoltzTraP2 26.3.1", "known_error": "In our tests on six undoped semimetals at 300 K, it had the wrong sign in four, and missed the measured coefficients by 9 to 177 μV/K. In later tests with the DFT code on ScAs and WSi₂, whose bands overlap by over 1 eV, it had the right signs, and missed their small coefficients by up to 7 μV/K. Our only test on a doped crystal whose bands overlap by over 0.1 eV in r²SCAN was Cu₃SbSe₄, which is really a semiconductor, and there it missed measured coefficients by up to 340 μV/K."}, "notes": ["BoltzTraP2 interpolated the bands from 488 k-points that symmetry leaves distinct, and misses further points near the edges by about 9 meV.", "Each mass is that of one parabolic band with as many electrons and the same conductivity or Seebeck coefficient. Those are of the electrons alone, and count the undoped crystal's own among them.", "The values without an axis are for grains of all orientations side by side.", "While one sign of carrier conducts, the coefficient depends on how the relaxation time changes with energy, and not on its length. The second set of values has scattering in proportion to the density of states, which in doped crystals missed measurements by more, nearly always falling short, and sometimes had the wrong sign. Among undoped semimetals it had the measured sign in CoSi, NbP, NbAs, TaAs and ScAs, but on r²SCAN's bands not in Fe₂VAl.", "Doping only moves the Fermi level in the static crystal's bands, which is crude at 10²¹ per cm³. Phonon drag and polarons are left out, and whether the crystal can be so doped or so heated isn't calculated.", "The remaining notes are on the crystal's structure and ground state.", "Without spin–orbit coupling, a narrow gap in r²SCAN+rVV10 of a compound of Sb, Te, Hg or Tl can be too wide as well as too narrow.", "With spin–orbit coupling a gap in r²SCAN+rVV10 is usually too narrow, so it needn't be nearer the real one than the gap without."], "caution": "Some of these results are doubtful; see the notes after them.", "values": {"net_doping_per_cm3": [1e+18, 1e+19, 1e+20, 1e+21], "seebeck_coefficient_microvolt_per_K": {"300 K": [11, 1, -25, -71], "600 K": [24, 13, -60, -104], "900 K": [21, 14, -59, -123]}, "seebeck_coefficient_with_scattering_by_density_of_states_microvolt_per_K": {"300 K": [-16, -16, 33, 17], "600 K": [-13, -11, 23, 30], "900 K": [-2, -1, 14, 43]}, "seebeck_coefficient_by_axis_microvolt_per_K": {"a": {"300 K": [1, -10, -27, -67], "600 K": [12, 0, -63, -99], "900 K": [10, 2, -66, -120]}, "c": {"300 K": [54, 54, 11, -90], "600 K": [88, 84, -22, -128], "900 K": [83, 77, -11, -144]}}, "conductivity_over_relaxation_time_1e18_per_ohm_m_s": {"300 K": [4.7, 4.6, 7.2, 36], "600 K": [6.0, 5.9, 7.2, 32], "900 K": [8.1, 8.1, 8.5, 29]}, "conductivity_over_relaxation_time_by_axis_1e18_per_ohm_m_s": {"a": {"300 K": [5.7, 5.7, 10, 45], "600 K": [7.5, 7.5, 9.9, 41], "900 K": [10, 10, 11, 37]}, "c": {"300 K": [2.7, 2.4, 1.3, 19], "600 K": [3.0, 2.8, 1.9, 16], "900 K": [3.9, 3.8, 3.2, 13]}}, "undoped_seebeck_coefficient_microvolt_per_K": {"300 K": 12, "600 K": 25, "900 K": 22}, "undoped_seebeck_coefficient_with_scattering_by_density_of_states_microvolt_per_K": {"300 K": -16, "600 K": -13, "900 K": -2}, "undoped_seebeck_coefficient_by_axis_microvolt_per_K": {"a": {"300 K": 3, "600 K": 13, "900 K": 10}, "c": {"300 K": 54, "600 K": 88, "900 K": 84}}, "undoped_conductivity_over_relaxation_time_1e18_per_ohm_m_s": {"300 K": 4.7, "600 K": 6.0, "900 K": 8.1}, "undoped_conductivity_over_relaxation_time_by_axis_1e18_per_ohm_m_s": {"a": {"300 K": 5.7, "600 K": 7.5, "900 K": 10}, "c": {"300 K": 2.7, "600 K": 3.0, "900 K": 4.0}}, "undoped_carriers_of_each_sign_per_cm3": {"300 K": 1.5e+19, "600 K": 2.9e+19, "900 K": 6e+19}, "fermi_level_above_the_conduction_band_bottom_eV": {"300 K": [0.07, 0.09, 0.23, 0.47], "600 K": [0.08, 0.09, 0.2, 0.44], "900 K": [0.08, 0.09, 0.16, 0.4]}, "conductivity_mass_in_electron_masses": {"300 K": [0.2, 0.21, 0.39, 0.78], "600 K": [0.29, 0.29, 0.44, 0.87], "900 K": [0.45, 0.46, 0.55, 0.97]}, "seebeck_mass_in_electron_masses": {"300 K": [0.24, 0.24, 0.19, 2.5], "600 K": [0.26, 0.26, 0.35, 1.9], "900 K": [0.44, 0.45, 0.57, 1.6]}, "highest_power_factor_over_relaxation_time_1e10_W_per_m_K2_s": {"300 K": 18, "600 K": 35, "900 K": 45}, "doping_at_that_power_factor_per_cm3": {"300 K": 1e+21, "600 K": 1e+21, "900 K": 1e+21}, "seebeck_coefficient_at_that_power_factor_microvolt_per_K": {"300 K": -71, "600 K": -104, "900 K": -123}, "overlap_of_these_bands_eV": 0.14}, "structure": {"cell": {"a": 4.223, "c": 42.779}, "sites": [["Ge", "3a", 0, 0, 0], ["Sb", "3a", 0, 0, 0.2422], ["Sb", "3a", 0, 0, 0.4816], ["Te", "3a", 0, 0, 0.1081], ["Te", "3a", 0, 0, 0.3663], ["Te", "3a", 0, 0, 0.6164], ["Te", "3a", 0, 0, 0.8624]], "relaxed_in": "r²SCAN+rVV10", "starting_structure": "a calculated one from the Materials Project"}, "ground_state": {"method": "r²SCAN+rVV10", "program": "dft", "energy_above_hull_meV_per_atom": 17, "magnetic_order": "none"}, "notes_on_the_results": {"notes": ["The undoped crystal's own electrons and holes change the coefficient by 10 μV/K or more up to 10¹⁹ per cm³ at 300 K, up to 10²⁰ at 600 K and up to 10²⁰ at 900 K, and the second set's often at heavier doping and lower temperature too. Those values, of which some even have their sign reversed, hang on the overlap, and on giving electrons and holes the same relaxation time. r²SCAN can close a real gap. HSE06 gives these bands no gap.", "The bands have an overlap of 0.14 eV, against a gap of 0.27 eV without spin–orbit coupling. A narrow gap or an overlap can change much with the method, and these results with it.", "Within 0.3 eV of their bottom, the conduction bands have minima at Γ (one valley).", "The undoped values hang on the overlap, and the coefficient above all on the assumption that electrons and holes have the same relaxation time. At 300, 600 and 900 K the two sets disagree even in its sign, so the bands alone don't settle it.", "The highest power factor is sought among the dopings of 10¹⁷ to 10²¹ per cm³ that give the coefficient the carriers' own sign, and leave the Fermi level within 0.5 eV of the overlap. At 300, 600 and 900 K it is still rising at one of those limits. At 300 K its coefficient is under 100 μV/K in size, so the carriers' own conduction of heat would leave a poor thermoelectric.", "The remaining notes are on the crystal's structure and ground state.", "The crystal's relaxation moved far from the starting structure.", "Another structure of this formula, one from Alexandria in space group R-3m, lies 9 meV per atom below the crystal."]}, "run_times": {"this_property": ["r²SCAN single point, 2 runs (7 atoms): 5 s (49 k-points) and 11 s (196 k-points) on 4 vCPUs (AMD EPYC).", "r²SCAN single point with band energies, 6 runs (7 atoms, 121 k-points): from 10 s (bands at 15 k-points) to 18 s (bands at 88 k-points) on 4 vCPUs (AMD EPYC), summing to 75 s.", "r²SCAN+SOC single point with band energies, 4 runs (7 atoms, 100 k-points): from 16 s (bands at 24 k-points) to 72 s (bands at 251 k-points) on 16 vCPUs (AMD EPYC), summing to 2.8 min.", "BoltzTraP2, band interpolation and Boltzmann transport (7 atoms, 14 bands, 488 irreducible k-points): 15 s on 4 vCPUs (Intel Xeon).", "BoltzTraP2, band interpolation and search for valleys (7 atoms, 14 bands, 488 irreducible k-points): 11 s on 4 vCPUs (Intel Xeon).", "Together these used 53 vCPU-minutes."]}}